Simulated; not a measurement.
{"formula": "Ba3Pd3In", "space_group": "Cmcm", "property": "surface energy and work function", "of": {"face": "(0 0 1)", "termination": "half a plane of BaPd, with Ba at 2.18 Å beneath it as cut"}, "method": {"name": "r²SCAN on a slab", "program": "dft", "known_error": "In our r²SCAN tests, work functions were 0.2 eV too low on average and up to 0.7 (37 faces of 16 crystals), and five elements' mean surface energies within 21% of measurement; compounds' are untested."}, "notes": ["The surface stress is rough: in our test on one face of a metal, it went from 0.8 to 1.9 N/m with the mesh and the thickness.", "The cut leaves half of one plane on each side, and a face that ends in a whole plane can have very different values.", "The cut breaks 18.4 Ba–Pd (3.34 to 3.70 Å), 11.0 Ba–Ba (3.94 to 4.11 Å), 3.7 Ba–In (3.78 Å) and 3.7 Pd–Pd (2.89 Å) bonds per nm², for the two new faces together.", "The slab is bare and stoichiometric. A learned potential (PET-OMat) chose its cut and starting positions, from which r²SCAN relaxed it, with its middle held. A reconstruction may have been missed, and no other thickness was tried."], "structure": {"cell": {"a": 4.603, "b": 11.81, "c": 15.117}, "sites": [["Ba", "4c", 0, 0.0056, 0.25], ["Ba", "8f", 0, 0.2833, 0.106], ["Pd", "4c", 0, 0.6923, 0.25], ["Pd", "8f", 0, 0.4307, 0.585], ["In", "4a", 0, 0, 0]], "relaxed_in": "r²SCAN", "starting_structure": "a calculated one from the Alexandria database", "slab": {"atoms": 28, "thickness_A": 15.1, "surface_cell": {"a": 4.6, "b": 11.81, "gamma": 90.0}}}, "values": {"surface_energy_J_per_m2": 0.61, "work_function_eV": 2.48, "tensile_surface_stress_averaged_over_directions_N_per_m": -0.2, "outer_atoms_move_out_from_slab_middle_A": {"Ba": 0.02, "Pd": -0.6}}, "ground_state": {"method": "r²SCAN", "program": "dft", "energy_above_hull_meV_per_atom": 36, "magnetic_order": "none"}, "notes_on_the_results": {"notes": ["Another cut of this face gives 0.49 J/m², as the mean of its two sides."]}, "run_times": {"this_property": ["The learned potential PET-OMat, first guess at the structure, which DFT may not use (14 atoms): 9 s on 4 vCPUs (AMD EPYC).", "The learned potential PET-OMat, screening and relaxations of candidate slabs, 3 runs (at most 112 atoms): from 55 s (1 face) to 7.5 min (14 faces) on 16 vCPUs (AMD EPYC), summing to 9.4 min.", "r²SCAN relaxation in a fixed cell, 4 runs (cell with vacuum): from 22 s (14 atoms, 64 k-points, 4 steps) to 2.9 min (70 atoms, 12 k-points, 6 steps) on 16 vCPUs, summing to 5.8 min.", "r²SCAN single point, 8 runs: from 30 s (14 atoms, 144 k-points, cell with vacuum) to 1.7 min (14 atoms, 580 k-points) on 16 vCPUs, summing to 6.9 min.", "Together these used 5.9 vCPU-hours.", "These runs were for 4 cuts of its faces together."]}}